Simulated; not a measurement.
{"material": "amorphous SiO₂/largely crystalline HfO₂ with an oxide layer of 75% Na and 25% Ti", "family": "dipole layers between amorphous silica and largely crystalline hafnia", "design": {"dopant": "Ti", "codopant": "Na", "share": 75}, "added_cations_1e14_per_cm2": {"Na": 5.44, "Ti": 1.81}, "method": "Learned potentials made this structure. NEP89 quenched the two films, and PET-MAD relaxed them, and then, with every mass set to 25 u, melted the middle of the stack at 5000 K, held it at 3200 K for 4.5 ps, cooled it to 1400 K in 9 ps and then to 100 K, and relaxed it. r²SCAN at 500 eV (PAW, Γ point, dipole correction) then relaxed it for up to 12 steps, towards 0.12 eV/Å. Atoms tagged 0 stayed where the potentials put them, and those tagged 2 moved as one body. The undoped stacks' and crystalline oxides' values were calculated beforehand in the DFT code, with the same PAW files. A threshold shift is the vacuum step of a blank, which is the same stack with a layer of HfO₂, less this stack's.", "check_against_measurements": "This method missed its check: for six elements, differences between mean shifts were 0.32 V off, where 0.25 was allowed and predicting no change gives 0.44. That supports a large change's direction, and not its size. The other quantities are unchecked. No measured shift was compared for Na. Measured with Ti alone, in other stacks: about +0.25 V for 1 nm of its oxide (Maeng et al., Applied Physics Letters 96, 082905, 2010).", "limits": "There is no silicon channel, gate metal or fixed charge, and the layer was put at the interface by hand. The potentials have no explicit long-range electrostatics. PET-MAD's energies favour large dipoles more than r²SCAN's do, so it probably exaggerates differences between layers. The slab's free faces can set its gap. The melt's height is fixed by an assumed volume for each oxide, which the added thickness mostly repeats.", "note": "This is one small glass. Its step scatters from glass to glass by 0.6 to 1.2 V, depending on the layer, so only the mean of many is a prediction. A state's shares are as the DFT code divides it among the atoms, and another division would give other shares.", "zero_of_the_shifts": "The blank only adds HfO₂ to HfO₂, which should shift nothing, yet its vacuum step lies 0.26 ± 0.05 V from that of the stack with no layer, for an unknown cause. So the zero of these shifts is unsure by about that much, and those from the blank were mostly more negative than the measured ones.", "threshold_shift_of_all_cells_V": {"mean": -1.309, "standard_error": 0.075, "cells": 128, "mean_from_the_stack_with_no_layer": -1.045}, "r2SCAN": {"vacuum_step_hafnia_less_silica_eV": -0.421, "slab_gap_eV": 3.532, "highest_filled_state_shares": {"O": 0.94, "Si": 0.04, "Hf": 0.01, "Ti": 0.0, "Na": 0.01}, "lowest_empty_state_shares": {"O": 0.22, "Si": 0.01, "Hf": 0.03, "Ti": 0.74, "Na": 0.0}, "threshold_shift_V": -1.274, "largest_force_left_eV_per_angstrom": 0.072, "dopants": {"Na": {"effective_coordination_number": 3.99, "oxygen_bond_angstrom": 2.386, "share_of_its_oxygens_on_Si": 0.52, "share_of_its_oxygens_on_Hf": 0.62}, "Ti": {"effective_coordination_number": 4.27, "oxygen_bond_angstrom": 1.872, "share_of_its_oxygens_on_Si": 0.44, "share_of_its_oxygens_on_Hf": 0.56}}, "Si_O_Si_bridges": 43, "oxygens_on_one_Si": 10, "O_O_bonds": 0}, "structure_from_the_learned_potentials": {"cell_angstrom": [10.5, 10.5, 28.0], "elements": "O O O O O Si Si O O O O O O O Si O O Si O O O Si Si Si Si O O Si O O O Si O Si O O O O O O O Si O O O Si O Si O O Si Si O O Si O Si O O Si Si O O O Si O Si O O Si O Si O O O O Hf Hf O Hf Hf O O O O O O O O Hf O O Hf Hf O Hf O Hf Hf O O O Hf O Hf Hf O Hf O Hf O O O O Hf O Hf Hf O Hf O Hf O Hf O O O O O O O O O O O O O O O Hf Hf Hf O O O O Ti Ti O O Na Na O Na O Na Na Na O", "tags": "000100001100000111100001011101001111100100100110101111101101001110011110211212212211111222212122211111211222112122121222111211122212112221212112111111111111111", "positions_angstrom": [[8.595, 2.858, 5.045], [7.49, 2.323, 7.355], [4.572, 2.184, 7.64], [6.442, 8.516, 12.828], [8.938, 7.068, 8.296], [7.246, 3.088, 5.946], [4.482, 1.883, 6.05], [7.182, 4.684, 6.229], [7.874, 2.944, 11.337], [5.219, 10.299, 8.963], [0.291, 10.341, 7.71], [3.583, 8.041, 5.593], [9.866, 8.601, 6.003], [5.073, 6.066, 6.157], [10.054, 2.414, 5.647], [10.072, 4.48, 11.311], [1.988, 5.395, 11.823], [4.781, 1.38, 9.051], [3.025, 3.001, 11.693], [5.875, 2.416, 5.366], [7.478, 7.368, 6.195], [3.532, 6.531, 6.197], [8.811, 2.454, 8.277], [6.736, 7.659, 14.287], [6.568, 6.095, 6.732], [8.858, 3.799, 9.107], [3.207, 0.952, 9.436], [5.552, 1.781, 14.402], [2.935, 6.519, 7.718], [3.337, 4.671, 9.731], [10.207, 0.818, 5.309], [3.209, 9.513, 6.181], [4.693, 5.123, 12.026], [10.287, 8.706, 11.43], [1.692, 1.329, 13.265], [3.871, 0.498, 12.16], [9.047, 1.165, 9.223], [2.65, 5.409, 5.383], [6.499, 6.269, 8.353], [5.706, 2.114, 10.164], [4.184, 0.282, 5.805], [2.167, 3.931, 5.924], [0.972, 5.68, 9.403], [8.343, 9.506, 7.822], [10.048, 2.59, 7.257], [7.675, 6.804, 9.386], [6.183, 2.017, 12.901], [9.527, 10.202, 8.719], [7.878, 5.646, 10.512], [0.786, 3.398, 5.221], [3.376, 4.585, 11.41], [3.16, 1.811, 12.795], [10.04, 9.344, 9.959], [3.314, 8.92, 10.517], [0.636, 5.692, 11.012], [2.064, 4.099, 7.559], [3.637, 9.817, 9.254], [5.277, 7.048, 14.729], [1.741, 9.798, 5.585], [8.615, 4.205, 10.648], [8.673, 8.107, 7.027], [3.147, 9.31, 7.783], [10.469, 7.106, 11.344], [7.197, 8.645, 15.539], [7.403, 9.095, 11.659], [3.262, 2.797, 5.52], [2.335, 5.307, 8.63], [7.249, 8.12, 10.298], [7.161, 0.178, 11.297], [6.717, 1.756, 11.418], [8.913, 8.975, 12.252], [0.245, 10.005, 6.119], [3.871, 2.777, 22.888], [2.525, 2.675, 18.938], [4.597, 8.497, 16.925], [1.43, 2.776, 22.949], [8.578, 0.884, 18.79], [2.579, 4.526, 22.523], [9.079, 8.025, 20.934], [0.715, 9.877, 17.562], [10.491, 6.275, 21.424], [9.12, 9.781, 22.885], [4.966, 6.336, 19.291], [10.312, 6.254, 19.306], [2.112, 0.94, 17.061], [4.948, 9.799, 19.322], [0.354, 10.126, 15.521], [9.119, 2.78, 22.887], [6.678, 2.778, 22.942], [2.578, 1.026, 22.522], [6.359, 1.028, 21.124], [7.717, 2.964, 18.644], [7.825, 4.527, 22.516], [3.701, 4.557, 18.754], [1.43, 9.774, 22.947], [10.492, 2.778, 21.418], [9.082, 1.034, 20.931], [0.986, 2.834, 17.562], [3.545, 0.91, 18.781], [7.658, 9.458, 18.372], [5.047, 4.43, 17.321], [10.063, 1.094, 17.568], [2.578, 8.024, 22.524], [7.408, 1.063, 17.102], [1.052, 6.179, 17.457], [5.24, 6.278, 21.414], [6.355, 4.528, 21.125], [7.826, 8.027, 22.516], [7.804, 6.518, 14.112], [6.193, 9.944, 16.733], [3.831, 1.028, 20.937], [6.273, 2.869, 15.369], [6.679, 6.278, 22.94], [3.872, 9.78, 22.894], [8.886, 7.894, 18.832], [3.83, 8.032, 20.938], [3.897, 8.05, 18.845], [7.828, 1.028, 22.514], [1.107, 1.027, 21.133], [10.494, 9.775, 21.418], [7.872, 6.248, 18.38], [8.958, 4.573, 18.845], [2.199, 4.49, 17.292], [5.241, 2.778, 21.416], [10.155, 4.579, 17.235], [1.999, 7.147, 15.959], [10.295, 2.943, 19.306], [1.105, 4.528, 21.137], [1.432, 6.275, 22.955], [3.874, 6.278, 22.891], [10.278, 7.993, 17.329], [6.679, 9.778, 22.942], [2.518, 6.511, 18.749], [2.392, 9.548, 18.697], [9.076, 4.534, 20.932], [3.828, 4.532, 20.934], [9.12, 6.277, 22.896], [4.996, 2.727, 19.292], [1.107, 8.022, 21.136], [3.518, 8.023, 15.086], [5.24, 9.779, 21.419], [6.042, 2.704, 17.464], [10.073, 9.769, 19.3], [6.356, 8.029, 21.126], [3.971, 2.216, 14.17], [0.994, 9.395, 12.182], [2.786, 9.509, 12.539], [1.571, 0.889, 15.108], [3.318, 7.898, 13.058], [2.894, 9.855, 14.554], [6.14, 6.348, 16.915], [9.545, 8.082, 14.918], [0.706, 2.426, 15.552], [6.106, 4.822, 13.756], [4.84, 1.054, 17.28], [4.808, 7.285, 11.488], [8.943, 1.788, 15.495], [1.631, 2.476, 9.619], [5.796, 0.285, 14.925]]}, "structure_after_r2SCAN": {"cell_angstrom": [10.5, 10.5, 28.0], "elements": "O O O O O Si Si O O O O O O O Si O O Si O O O Si Si Si Si O O Si O O O Si O Si O O O O O O O Si O O O Si O Si O O Si Si O O Si O Si O O Si Si O O O Si O Si O O Si O Si O O O O Hf Hf O Hf Hf O O O O O O O O Hf O O Hf Hf O Hf O Hf Hf O O O Hf O Hf Hf O Hf O Hf O O O O Hf O Hf Hf O Hf O Hf O Hf O O O O O O O O O O O O O O O Hf Hf Hf O O O O Ti Ti O O Na Na O Na O Na Na Na O", "tags": "000100001100000111100001011101001111100100100110101111101101001110011110211212212211111222212122211111211222112122121222111211122212112221212112111111111111111", "positions_angstrom": [[8.595, 2.858, 5.045], [7.49, 2.323, 7.355], [4.572, 2.184, 7.64], [6.339, 8.636, 12.768], [8.938, 7.068, 8.296], [7.246, 3.088, 5.946], [4.482, 1.883, 6.05], [7.182, 4.684, 6.229], [7.899, 2.938, 11.299], [5.205, 10.309, 8.976], [0.291, 10.341, 7.71], [3.583, 8.041, 5.593], [9.866, 8.601, 6.003], [5.073, 6.066, 6.157], [10.054, 2.414, 5.647], [10.071, 4.483, 11.315], [2.002, 5.397, 11.805], [4.766, 1.39, 9.042], [3.059, 3.034, 11.502], [5.875, 2.416, 5.366], [7.478, 7.368, 6.195], [3.532, 6.531, 6.197], [8.811, 2.454, 8.277], [6.587, 7.79, 14.248], [6.568, 6.095, 6.732], [8.868, 3.808, 9.094], [3.184, 0.967, 9.394], [5.418, 1.9, 14.256], [2.935, 6.519, 7.718], [3.403, 4.777, 9.697], [10.207, 0.818, 5.309], [3.209, 9.513, 6.181], [4.708, 5.162, 12.005], [10.236, 8.692, 11.412], [1.602, 1.43, 12.978], [3.847, 0.54, 12.03], [9.059, 1.168, 9.221], [2.65, 5.409, 5.383], [6.499, 6.269, 8.353], [5.725, 2.155, 10.089], [4.184, 0.282, 5.805], [2.167, 3.931, 5.924], [0.965, 5.648, 9.403], [8.343, 9.506, 7.822], [10.048, 2.59, 7.257], [7.669, 6.814, 9.379], [6.094, 2.09, 12.779], [9.527, 10.202, 8.719], [7.889, 5.659, 10.498], [0.786, 3.398, 5.221], [3.406, 4.631, 11.358], [3.113, 1.856, 12.613], [10.0, 9.302, 9.933], [3.256, 8.926, 10.466], [0.641, 5.686, 11.014], [2.064, 4.099, 7.559], [3.62, 9.837, 9.236], [5.126, 7.148, 14.614], [1.741, 9.798, 5.585], [8.623, 4.219, 10.634], [8.673, 8.107, 7.027], [3.147, 9.31, 7.783], [10.461, 7.098, 11.341], [6.974, 8.781, 15.512], [7.356, 9.131, 11.618], [3.262, 2.797, 5.52], [2.335, 5.307, 8.63], [7.223, 8.135, 10.271], [7.177, 0.218, 11.239], [6.711, 1.787, 11.35], [8.858, 8.962, 12.228], [0.245, 10.005, 6.119], [3.51, 2.991, 22.602], [2.148, 2.869, 18.643], [4.329, 8.654, 16.714], [1.069, 2.99, 22.663], [8.374, 1.229, 18.53], [2.218, 4.74, 22.237], [8.718, 8.24, 20.648], [0.422, 10.067, 17.255], [10.13, 6.489, 21.138], [8.759, 9.995, 22.599], [4.621, 6.533, 19.004], [9.992, 6.463, 19.02], [1.842, 1.129, 16.762], [4.627, 10.007, 19.015], [0.143, 10.288, 15.197], [8.758, 2.994, 22.601], [6.317, 2.992, 22.656], [2.217, 1.24, 22.236], [5.998, 1.242, 20.838], [7.364, 3.258, 18.404], [7.464, 4.741, 22.23], [3.352, 4.755, 18.462], [1.069, 9.988, 22.661], [10.132, 2.992, 21.132], [8.721, 1.248, 20.645], [0.653, 3.025, 17.235], [3.224, 1.126, 18.488], [7.374, 9.711, 18.208], [4.698, 4.625, 17.035], [9.778, 1.281, 17.182], [2.217, 8.238, 22.238], [7.111, 1.295, 16.943], [0.729, 6.368, 17.177], [4.88, 6.492, 21.128], [5.994, 4.742, 20.839], [7.465, 8.241, 22.23], [7.695, 6.69, 14.059], [5.933, 10.124, 16.654], [3.47, 1.242, 20.651], [6.091, 3.053, 15.172], [6.318, 6.492, 22.654], [3.511, 9.994, 22.608], [8.579, 8.141, 18.548], [3.469, 8.246, 20.652], [3.541, 8.245, 18.586], [7.467, 1.242, 22.228], [0.746, 1.241, 20.847], [10.133, 9.989, 21.132], [7.561, 6.488, 18.139], [8.627, 4.823, 18.565], [1.873, 4.686, 16.991], [4.88, 2.992, 21.13], [9.84, 4.756, 16.963], [1.715, 7.332, 15.702], [9.878, 3.032, 18.989], [0.744, 4.742, 20.851], [1.071, 6.489, 22.669], [3.513, 6.492, 22.605], [9.983, 8.203, 17.043], [6.318, 9.992, 22.656], [2.174, 6.7, 18.476], [2.076, 9.745, 18.398], [8.715, 4.748, 20.646], [3.467, 4.746, 20.648], [8.759, 6.491, 22.61], [4.622, 2.936, 19.011], [0.746, 8.236, 20.85], [3.33, 8.112, 14.921], [4.879, 9.993, 21.133], [5.729, 2.919, 17.232], [9.804, 10.016, 19.004], [5.996, 8.243, 20.84], [3.833, 2.294, 14.013], [0.913, 9.444, 12.133], [2.722, 9.56, 12.413], [1.352, 1.067, 14.83], [3.218, 7.938, 12.911], [2.756, 9.941, 14.359], [5.782, 6.569, 16.832], [9.409, 8.238, 14.674], [0.454, 2.588, 15.211], [6.037, 4.993, 13.781], [4.541, 1.264, 17.01], [4.784, 7.318, 11.447], [8.655, 1.816, 15.164], [1.555, 2.442, 9.663], [5.685, 0.422, 14.79]]}, "run_times": ["melt and quench of 2 cells with the learned potential PET-MAD, 64 runs (159 atoms): 2,550 to 6,234 s each on 4 vCPUs (AMD EPYC, Intel Xeon).", "r²SCAN relaxation, 128 runs (159 atoms): 99 to 938 s each on 16 vCPUs (AMD EPYC, Intel Xeon).", "HSE06 single point, 4 runs (159 atoms): 542 to 815 s each on 16 vCPUs (AMD EPYC, Intel Xeon)."]}